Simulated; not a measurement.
{"material": "amorphous Ti₆₁Y₂₃Mg₁₆ oxide", "family": "amorphous high-κ oxides", "design": {"base": "Ti", "second": "Y", "second_percent": 23, "third": "Mg", "third_percent": 16, "fourth": null, "fourth_percent": 0, "nitrogen": 0}, "nominal_atomic_percent": {"Mg": 5.87, "O": 63.3, "Ti": 22.39, "Y": 8.44}, "method": "One cell of this glass, which learned potentials quenched from the melt and DFT then relaxed. One cell's values scatter about the glass's. Springs kept the hot anions from pairing. So fast a quench leaves more disorder than a real glass has, and the composition may really crystallise or unmix. VASP then calculated the cells in r²SCAN+rVV10 at one k-point, without spin. A cell counts as relaxed if no force is over 0.15 eV/Å. A learned potential proposes how the ions follow a strain or a field, and directions in which it slides are pinned. That can leave one cell's modulus a fifth too high. The moduli are Voigt's averages, an upper bound. Neighbours are counted within 1.32 times the cation's usual distance to its three nearest anions, and their means are over the cations. The mean bond length averages each kind of bond's median. The formation energy is from the elements' crystals and molecules, whose runs had their own cutoff and k-meshes, with no correction. The electrons' responses are plain r²SCAN's. The spectrum is of independent electrons on a finer mesh, with the empty bands raised by HSE06's shift. Tauc's line is fitted where α is 30,000 to 200,000 per cm, and no gap is given where it ends well below the cells' lowest transitions. The index is at 633 nm, from ε∞ in a finite field, with that spectrum's dispersion.", "check_against_measurements": {"summary": "Against measurements on dense films and bulk glasses of oxides and oxynitrides, this method's mean error, and its root-mean-square error in a change, were: density 1% low and 5% (45 cases); Young's modulus 18% low and 21% (29 cases); index 1% high and 3% (34 cases); dielectric constant κ 3% low and 37% (76 cases); Tauc gap 13% low and 23% (31 cases, and 1 with no value). Over amorphous materials of all sorts, they were 1% high and 2% for 50 bond lengths, and 1% high and 13% for 53 coordination numbers. No formation energy or thermal conductivity was compared.", "properties": {"density": {"bar": "met", "least_change_taken_as_resolved": "12%"}, "Young's modulus": {"bar": "missed, with an error in a change of 21% (23% among films), against a bar of 11% and 64% for predicting no change", "least_change_taken_as_resolved": "26%"}, "refractive index": {"bar": "missed, with an error in a change of 4.1% among films, against a bar of 3.5% and 19% for predicting no change", "least_change_taken_as_resolved": "7%"}, "dielectric constant κ": {"bar": "missed, with an error in a change of 37% (45% among films), against a bar of 15% and 90% for predicting no change", "least_change_taken_as_resolved": "57%"}, "Tauc gap": {"bar": "missed, with an error in a change of 23%, against a bar of 9% and 39% for predicting no change", "least_change_taken_as_resolved": "26%"}, "mean bond length": {"bar": "missed, with an error in a change of 2.7% among films, against a bar of 2% and 22% for predicting no change", "least_change_taken_as_resolved": "4%"}, "mean coordination number": {"bar": "missed, with an error in a change of 13% (15% among films), against a bar of 10% and 69% for predicting no change", "least_change_taken_as_resolved": "17%"}}}, "atoms_in_the_cell": {"Mg": 6, "O": 64, "Ti": 23, "Y": 8}, "density_g_per_cm3": 4.272, "youngs_modulus_gpa": 120.945, "mean_coordination": 5.865, "mean_bond_length_angstrom": 2.054, "formation_energy_ev_per_atom": -3.416, "bulk_modulus_gpa": 116.58, "shear_modulus_gpa": 45.568, "failures": [], "structure_from_the_learned_potential": {"cubic_cell_side_angstrom": 10.51, "positions_angstrom": {"Mg": [[5.276, 3.235, 1.392], [4.793, 0.367, 10.462], [4.846, 7.975, 10.503], [7.563, 10.143, 8.534], [8.582, 8.534, 5.997], [5.892, 7.923, 7.495]], "O": [[0.885, 1.884, 0.549], [4.958, 9.789, 4.024], [9.5, 7.79, 9.619], [2.47, 9.156, 4.417], [6.733, 8.649, 9.469], [8.593, 5.86, 0.47], [2.97, 0.584, 0.994], [3.538, 7.277, 3.321], [3.666, 1.967, 9.414], [3.553, 6.413, 0.514], [7.24, 3.761, 1.367], [10.132, 4.182, 9.412], [9.529, 9.9, 4.838], [1.262, 8.577, 10.238], [7.535, 6.588, 7.903], [7.509, 1.505, 5.497], [8.629, 6.595, 5.364], [2.953, 6.792, 6.111], [8.441, 1.773, 2.861], [6.651, 4.845, 5.497], [6.23, 7.222, 2.628], [0.444, 5.025, 6.726], [1.734, 8.653, 7.507], [6.985, 9.479, 6.778], [3.538, 0.796, 6.936], [4.342, 9.06, 6.72], [1.148, 3.728, 4.028], [2.594, 1.2, 3.458], [9.289, 3.857, 4.909], [4.064, 9.398, 9.369], [0.787, 7.041, 4.857], [1.355, 6.348, 8.695], [10.401, 10.484, 2.164], [8.669, 2.067, 0.061], [1.979, 9.106, 2.001], [3.602, 4.801, 4.082], [7.89, 5.439, 3.188], [10.049, 7.884, 7.182], [5.088, 3.968, 10.041], [5.489, 7.108, 5.425], [0.231, 1.541, 5.06], [5.135, 2.943, 7.184], [4.864, 9.364, 1.501], [3.173, 4.47, 7.967], [1.516, 6.125, 2.33], [2.156, 4.254, 10.216], [1.494, 0.184, 8.942], [10.142, 7.845, 2.677], [7.699, 9.826, 1.888], [6.197, 6.478, 0.076], [5.927, 1.406, 1.304], [7.51, 3.741, 8.615], [7.565, 8.558, 4.117], [9.914, 10.257, 10.102], [5.224, 4.974, 2.215], [5.066, 2.415, 4.19], [6.343, 1.056, 9.069], [1.367, 2.71, 7.793], [9.384, 10.503, 7.631], [4.742, 6.453, 8.332], [2.759, 3.063, 5.78], [10.041, 4.05, 1.787], [9.532, 2.563, 7.007], [3.296, 3.231, 1.914]], "Ti": [[9.226, 9.365, 3.125], [1.584, 7.826, 3.366], [0.118, 9.062, 8.7], [3.855, 8.108, 5.254], [3.988, 5.374, 9.535], [6.034, 2.839, 8.802], [3.448, 5.71, 2.459], [7.08, 6.57, 4.471], [6.195, 9.009, 2.783], [0.636, 3.197, 5.756], [8.909, 3.97, 0.424], [1.249, 4.535, 8.529], [6.795, 5.669, 1.575], [3.342, 2.895, 3.98], [1.088, 10.235, 0.586], [3.248, 2.46, 7.59], [3.319, 10.175, 2.741], [7.706, 1.168, 1.354], [2.583, 2.519, 0.372], [1.066, 6.986, 6.752], [7.747, 7.126, 9.574], [9.184, 0.997, 6.001], [2.996, 9.858, 8.059]], "Y": [[0.512, 6.604, 0.282], [4.479, 5.107, 6.199], [10.221, 1.697, 8.988], [0.206, 2.094, 2.827], [8.525, 4.785, 6.912], [7.248, 3.279, 4.04], [10.111, 5.483, 3.695], [5.566, 0.445, 5.9]]}}, "structure_relaxed_by_dft": {"cubic_cell_side_angstrom": 10.505, "positions_angstrom": {"Mg": [[5.309, 3.22, 1.358], [4.772, 0.37, 10.428], [4.835, 7.989, 0.013], [7.565, 10.108, 8.49], [8.606, 8.516, 5.946], [5.906, 7.904, 7.483]], "O": [[0.884, 1.883, 0.56], [4.984, 9.786, 4.07], [9.446, 7.834, 9.629], [2.495, 9.167, 4.435], [6.689, 8.645, 9.416], [8.576, 5.861, 0.463], [2.977, 0.586, 0.995], [3.538, 7.292, 3.356], [3.657, 1.952, 9.401], [3.549, 6.423, 0.511], [7.238, 3.799, 1.382], [10.111, 4.152, 9.404], [9.546, 9.89, 4.806], [1.225, 8.585, 10.263], [7.525, 6.553, 7.918], [7.523, 1.49, 5.484], [8.63, 6.566, 5.389], [2.935, 6.803, 6.122], [8.437, 1.754, 2.833], [6.644, 4.835, 5.49], [6.166, 7.185, 2.697], [0.46, 5.026, 6.711], [1.728, 8.634, 7.536], [7.019, 9.437, 6.735], [3.503, 0.8, 6.94], [4.356, 9.064, 6.759], [1.171, 3.723, 4.021], [2.599, 1.203, 3.467], [9.297, 3.837, 4.887], [4.018, 9.383, 9.401], [0.758, 7.081, 4.86], [1.251, 6.362, 8.725], [10.371, 10.481, 2.143], [8.644, 2.082, 0.035], [1.977, 9.135, 2.035], [3.621, 4.813, 4.074], [7.897, 5.444, 3.203], [10.03, 7.906, 7.182], [5.107, 3.954, 10.01], [5.49, 7.108, 5.47], [0.252, 1.542, 5.059], [5.112, 2.968, 7.157], [4.877, 9.372, 1.533], [3.151, 4.491, 7.983], [1.539, 6.132, 2.344], [2.155, 4.25, 10.222], [1.484, 0.189, 8.951], [10.148, 7.812, 2.618], [7.692, 9.761, 1.884], [6.185, 6.519, 0.112], [6.0, 1.403, 1.155], [7.509, 3.696, 8.569], [7.607, 8.514, 4.092], [9.89, 10.284, 10.098], [5.207, 4.963, 2.168], [5.081, 2.426, 4.151], [6.27, 1.005, 8.864], [1.36, 2.722, 7.779], [9.395, 10.493, 7.622], [4.751, 6.44, 8.33], [2.768, 3.07, 5.773], [10.025, 4.058, 1.799], [9.539, 2.559, 6.981], [3.329, 3.206, 1.904]], "Ti": [[9.224, 9.332, 3.097], [1.599, 7.837, 3.376], [0.104, 9.071, 8.699], [3.863, 8.119, 5.287], [4.006, 5.37, 9.542], [6.024, 2.818, 8.759], [3.463, 5.736, 2.461], [7.07, 6.529, 4.502], [6.19, 8.984, 2.832], [0.66, 3.192, 5.767], [8.897, 3.972, 0.433], [1.238, 4.558, 8.553], [6.789, 5.686, 1.603], [3.357, 2.909, 3.96], [1.099, 10.239, 0.591], [3.226, 2.47, 7.58], [3.336, 10.183, 2.775], [7.765, 1.097, 1.319], [2.583, 2.512, 0.375], [1.043, 6.986, 6.75], [7.719, 7.129, 9.573], [9.199, 0.977, 5.988], [2.981, 9.85, 8.067]], "Y": [[0.436, 6.642, 0.345], [4.46, 5.11, 6.208], [10.211, 1.715, 8.976], [0.211, 2.102, 2.834], [8.532, 4.763, 6.904], [7.27, 3.264, 4.029], [10.119, 5.484, 3.706], [5.587, 0.463, 5.988]]}}, "run_times": ["melt and quench on the learned potential PET-MAD-S 1.6 (with VASP's single points, to correct its pressure), 6 runs (98 to 101 atoms): 4,750 to 10,537 s each on 4 vCPUs (AMD EPYC).", "r²SCAN+rVV10 relaxation in VASP, 6 runs (98 to 101 atoms): 298 to 698 s each on 16 vCPUs (AMD EPYC, Intel Xeon).", "r²SCAN response to a field in VASP, 4 runs (98 to 101 atoms): 1,257 to 1,843 s each on 16 vCPUs (AMD EPYC).", "r²SCAN+rVV10 force constants in VASP, 4 runs (98 to 101 atoms): 631 to 733 s each on 16 vCPUs (AMD EPYC, Intel Xeon).", "r²SCAN+rVV10 elastic constants in VASP, 6 runs (98 to 101 atoms): 900 to 1,466 s each on 16 vCPUs (AMD EPYC, Intel Xeon).", "HSE06 levels in VASP, 4 runs (98 to 101 atoms): 220 to 395 s each on 16 vCPUs (AMD EPYC, Intel Xeon).", "r²SCAN optical spectrum in VASP, 4 runs (98 to 101 atoms): 773 to 1,111 s each on 16 vCPUs (AMD EPYC)."]}